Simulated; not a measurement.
{"formula": "Mg2IrCu3", "space_group": "R-3m", "property": "orbital make-up of the electronic states", "method": {"name": "r²SCAN, with Löwdin's projections of the states", "program": "our DFT code", "known_error": "In our tests on 61 crystals, our DFT code and VASP agreed within 0.05 eV on a centre and 1 point on a share nine times in ten, but another choice of orbitals often changes a share by 10 to 60% of itself, and typically moves a centre by 0.1 eV, or by 0.3 for an early metal's d and 0.7 for a metal's p."}, "notes": ["Our DFT code projects the states on free atoms' orbitals, made orthogonal by Löwdin's method, and our own script averages over energy, so counts and shares are approximate.", "A shell's centre is the mean energy of the middle 80% of its filled states, over all its element's atoms, and its marks are the means around their 10% and 90% points. Its count includes its share of the bonds, so a formally empty shell has one too.", "Energies are from the Fermi level, and states are counted down to −12 eV. A shell may have gaps between its marks, so its centre is a mean and needn't be a level. Weight in a distant band can pull a mark far out, and the centre too.", "Densities of states are of both spins, and are converged to about 5%, except beside narrow peaks and in dips. Those at the Fermi level are averaged over about 0.1 eV, so beside a steep edge they take in its tail.", "These states are calculated without spin–orbit coupling, which would split Ir 5d."], "caution": "Some of these results are doubtful; see the notes after them.", "structure": {"cell": {"a": 4.82, "c": 12.933}, "sites": [["Mg", "6c", 0, 0, 0.372], ["Ir", "3a", 0, 0, 0], ["Cu", "9d", 0.5, 0, 0.5]], "relaxed_in": "r²SCAN", "starting_structure": "a calculated one from the Alexandria database"}, "values": {"filled_shells": {"Ir 5d": {"electrons_per_atom": 8.6, "centre_eV": -2.34, "lower_mark_eV": -4.5, "upper_mark_eV": -0.8}, "Cu 3d": {"electrons_per_atom": 9.8, "centre_eV": -2.96, "lower_mark_eV": -4.3, "upper_mark_eV": -1.6}}, "states_at_the_fermi_level_per_eV_per_atom": 0.42, "mean_states_per_eV_per_atom_in_ranges_from_the_fermi_level": {"−1.5 to 0 eV": 0.84, "−0.3 to 0 eV": 0.45, "0 to 0.3 eV": 0.38, "0 to 1.5 eV": 0.3}, "shares_at_the_fermi_level_percent": {"Ir 5d": 20, "Cu 3d": 17, "the rest": 63}, "states_at_the_fermi_level_per_eV_per_atom_of_its_element": {"Ir 5d": 0.5, "Cu 3d": 0.14}}, "ground_state": {"method": "r²SCAN", "program": "our DFT code", "energy_above_hull_meV_per_atom": 0, "magnetic_order": "none"}, "notes_on_the_results": {"notes": ["Within 1.5 eV of the Fermi level the density of states, per eV and atom and averaged over about 0.1 eV, is highest (1.47) at −1.35 eV. Within 1.5 eV of the Fermi level it is lowest (0.24) at +0.75 eV.", "The rest of the states lies in shells that aren't named, such as most elements' outer s, or in no orbital, as between the atoms. At the Fermi level it is so large that the named shells are a poor description. Most metals' empty p shells aren't projected on, so their neighbours' counts and shares take in part of that weight."]}, "run_times": {"this_property": ["Our DFT code, r²SCAN single point with density of states (6 atoms, 9×9×9 k-mesh, 17×17×17 k-mesh for the density of states): 14 s on 16 vCPUs (AMD EPYC)."]}}